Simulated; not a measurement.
{"formula": "YNb6Sn6", "space_group": "P6/mmm", "property": "Bader charges", "method": {"name": "r²SCAN, with Bader's analysis of the density", "program": "our DFT code", "known_error": "In our tests on over 100 crystals, our DFT code's and VASP's mean charges of an element differed by 0.01 e in the median, and by about 0.3 e at most, in perchlorates, where our DFT code's match a calculation with all the electrons."}, "notes": ["Sites are numbered by element in the order of the structure's list, and are given only where an element's atoms differ by 0.05 e or more.", "A Bader charge is not an oxidation state: in a salt it's usually smaller, and in an alloy it also counts how the atoms share the space.", "Our own script averages the atoms' charges, and gives any maximum of the density on a bond between two like atoms of a non-metal or metalloid to those atoms.", "Electrons between the atoms, as in an electride, count as an atom's unless the density has a maximum there.", "The values leave out spin–orbit coupling."], "structure": {"cell": {"a": 5.779, "c": 9.613}, "sites": [["Y", "1a", 0, 0, 0], ["Nb", "6i", 0.5, 0, 0.2496], ["Sn", "2c", "1/3", "2/3", 0], ["Sn", "2d", "1/3", "2/3", 0.5], ["Sn", "2e", 0, 0, 0.3252]], "relaxed_in": "r²SCAN", "starting_structure": "a measured one from the Crystallography Open Database"}, "values": {"mean_charges_e": {"Y": 1.6, "Nb": 0.48, "Sn": -0.75}, "charges_of_unlike_sites_e": {"Sn1": -1.03, "Sn2": -0.48, "Sn3": -0.74}, "mean_basin_volumes_Å3": {"Y": 16.6, "Nb": 17.6, "Sn": 26.0}}, "ground_state": {"method": "r²SCAN", "program": "our DFT code", "energy_above_hull_meV_per_atom": 0, "magnetic_order": "none"}, "run_times": {"this_property": ["Our DFT code, r²SCAN single point with Bader charges (13 atoms, 405 k-points): 21 s on 4 vCPUs (AMD EPYC)."]}}